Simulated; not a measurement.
{"material": "amorphous SiO₂/largely crystalline HfO₂ with an oxide layer of 75% Ce and 25% Sc", "family": "dipole layers between amorphous silica and largely crystalline hafnia", "design": {"dopant": "Ce", "codopant": "Sc", "share": 25}, "added_cations_1e14_per_cm2": {"Ce": 5.44, "Sc": 1.81}, "method": "Learned potentials made this structure. NEP89 quenched the two films, and PET-MAD relaxed them, and then, with every mass set to 25 u, melted the middle of the stack at 5000 K, held it at 3200 K for 4.5 ps, cooled it to 1400 K in 9 ps and then to 100 K, and relaxed it. r²SCAN at 500 eV (PAW, Γ point, dipole correction) then relaxed it for up to 12 steps, towards 0.12 eV/Å. Atoms tagged 0 stayed where the potentials put them, and those tagged 2 moved as one body. The undoped stacks' and crystalline oxides' values were calculated beforehand in the DFT code, with the same PAW files. A threshold shift is the vacuum step of a blank, which is the same stack with a layer of HfO₂, less this stack's.", "check_against_measurements": "This method missed its check: for six elements, differences between mean shifts were 0.32 V off, where 0.25 was allowed and predicting no change gives 0.44. That supports a large change's direction, and not its size. The other quantities are unchecked. No measured shift was compared for Ce. Measured with Sc alone, in other stacks: −0.05 V for a whole film of its oxide, with fixed charge taken out (Adachi et al., ECS Transactions 11(4), 157, 2007).", "limits": "There is no silicon channel, gate metal or fixed charge, and the layer was put at the interface by hand. The potentials have no explicit long-range electrostatics. PET-MAD's energies favour large dipoles more than r²SCAN's do, so it probably exaggerates differences between layers. The slab's free faces can set its gap. The melt's height is fixed by an assumed volume for each oxide, which the added thickness mostly repeats.", "note": "This is one small glass. Its step scatters from glass to glass by 0.6 to 1.2 V, depending on the layer, so only the mean of many is a prediction. A state's shares are as the DFT code divides it among the atoms, and another division would give other shares.", "zero_of_the_shifts": "The blank only adds HfO₂ to HfO₂, which should shift nothing, yet its vacuum step lies 0.26 ± 0.05 V from that of the stack with no layer, for an unknown cause. So the zero of these shifts is unsure by about that much, and those from the blank were mostly more negative than the measured ones.", "threshold_shift_of_all_cells_V": {"mean": -0.376, "standard_error": 0.057, "cells": 125, "mean_from_the_stack_with_no_layer": -0.111}, "r2SCAN": {"vacuum_step_hafnia_less_silica_eV": -1.223, "slab_gap_eV": 1.869, "highest_filled_state_shares": {"O": 0.91, "Si": 0.01, "Hf": 0.02, "Ce": 0.06, "Sc": 0.0}, "lowest_empty_state_shares": {"O": 0.04, "Si": 0.0, "Hf": 0.0, "Ce": 0.96, "Sc": 0.0}, "threshold_shift_V": -0.78, "largest_force_left_eV_per_angstrom": 0.068, "dopants": {"Ce": {"effective_coordination_number": 5.08, "oxygen_bond_angstrom": 2.229, "share_of_its_oxygens_on_Si": 0.6, "share_of_its_oxygens_on_Hf": 0.43}, "Sc": {"effective_coordination_number": 4.59, "oxygen_bond_angstrom": 2.052, "share_of_its_oxygens_on_Si": 0.8, "share_of_its_oxygens_on_Hf": 0.0}}, "Si_O_Si_bridges": 37, "oxygens_on_one_Si": 22, "O_O_bonds": 0}, "structure_from_the_learned_potentials": {"cell_angstrom": [10.5, 10.5, 30.0], "elements": "O O Si O Si Si Si O O O O Si O O O O O O O Si O Si O Si O Si Si O O Si O Si O O O O O Si O O Si O Si Si O O Si O O O O Si Si O O O Si O Si O O O O O O O O Si O Si Si O Hf O O Hf O Hf O O Hf O Hf O O O O O Hf Hf O O Hf O O O O Hf O O Hf O O O O O O O Hf Hf O O O O Hf O Hf O Hf Hf O O Hf Hf Hf O O Hf O O Hf O Hf O O O O Hf O Hf O O O O O O O O Ce O Ce Ce O Ce O O O O Ce O O O Sc Sc Ce O O", "tags": "01110001101101101001010101101101101111000100010111111011000110001001110122111111122221211221121121211211112212212122222112221121222221112211212111111111111111111111111", "positions_angstrom": [[1.367, 3.552, 9.254], [0.946, 5.492, 11.144], [7.082, 4.557, 9.715], [4.826, 6.583, 12.405], [2.68, 0.043, 7.459], [1.785, 3.06, 7.758], [7.221, 2.867, 6.143], [5.117, 0.276, 10.735], [7.549, 0.801, 11.298], [1.906, 1.447, 7.691], [5.876, 8.0, 16.42], [5.01, 8.157, 12.105], [5.672, 4.278, 8.846], [4.496, 3.1, 15.279], [2.533, 8.506, 15.242], [3.459, 10.0, 8.805], [1.376, 1.848, 17.516], [0.466, 3.497, 6.832], [2.461, 7.602, 8.784], [4.662, 2.588, 13.746], [6.526, 1.433, 5.741], [1.44, 7.398, 14.842], [8.234, 2.994, 7.495], [6.597, 10.174, 10.664], [9.153, 5.465, 6.765], [6.694, 3.951, 16.861], [0.966, 4.643, 15.221], [6.089, 9.77, 6.975], [9.906, 1.205, 10.262], [8.651, 1.969, 11.009], [8.081, 5.749, 9.083], [0.228, 10.337, 10.751], [1.636, 3.117, 11.796], [5.876, 3.805, 6.356], [10.44, 4.542, 16.463], [4.56, 9.21, 13.244], [6.292, 5.122, 11.017], [1.908, 4.239, 10.686], [10.291, 7.312, 8.078], [7.688, 7.738, 7.553], [4.943, 3.433, 7.666], [7.89, 4.021, 18.0], [8.811, 6.591, 7.886], [9.366, 3.856, 6.612], [3.839, 0.305, 6.311], [3.825, 8.452, 10.953], [5.399, 0.698, 6.708], [3.483, 4.794, 10.78], [8.292, 6.999, 17.252], [5.352, 3.866, 17.81], [1.626, 0.286, 11.462], [0.341, 6.012, 12.564], [7.059, 6.926, 16.134], [5.242, 8.067, 8.765], [7.972, 3.25, 10.214], [1.844, 5.988, 15.557], [3.756, 8.474, 9.337], [8.5, 3.417, 5.223], [6.584, 8.789, 8.143], [4.857, 3.927, 12.844], [5.92, 1.579, 13.776], [1.533, 9.385, 7.162], [3.312, 3.668, 7.456], [7.314, 9.8, 9.192], [9.104, 2.339, 12.532], [0.505, 9.265, 9.555], [5.182, 1.82, 7.898], [1.944, 9.997, 15.627], [6.504, 8.71, 11.556], [4.827, 5.079, 11.722], [1.046, 8.33, 8.341], [9.805, 9.652, 11.905], [8.437, 9.617, 23.243], [4.939, 0.553, 24.77], [8.577, 9.97, 17.401], [1.5, 0.306, 18.927], [4.9, 9.331, 21.101], [4.811, 5.332, 19.368], [8.495, 9.337, 21.108], [3.136, 3.966, 19.052], [10.111, 2.745, 20.649], [10.184, 5.485, 22.961], [1.432, 4.366, 23.247], [3.187, 0.229, 22.958], [3.185, 5.476, 22.952], [1.06, 0.036, 14.391], [10.187, 0.234, 22.95], [8.455, 1.529, 21.051], [5.021, 0.085, 19.368], [6.686, 6.952, 24.343], [1.434, 0.551, 24.771], [1.457, 9.342, 21.142], [6.652, 7.81, 20.67], [1.432, 2.993, 24.721], [6.768, 1.334, 19.165], [5.326, 0.329, 17.262], [4.931, 2.995, 24.725], [8.581, 5.653, 19.033], [3.184, 2.951, 22.765], [3.153, 9.46, 19.125], [6.767, 2.62, 20.726], [8.434, 5.805, 24.777], [3.403, 1.39, 18.949], [1.448, 4.051, 21.109], [1.44, 6.836, 20.804], [10.302, 9.429, 19.175], [10.185, 8.208, 22.764], [6.685, 8.206, 22.76], [8.338, 0.04, 19.419], [10.186, 6.955, 24.349], [4.936, 5.803, 24.766], [1.35, 7.141, 13.237], [10.187, 2.958, 22.763], [4.864, 6.814, 20.874], [3.186, 6.95, 24.34], [3.186, 8.202, 22.756], [10.187, 1.701, 24.345], [6.687, 0.234, 22.953], [6.687, 1.699, 24.348], [3.171, 2.648, 20.644], [4.936, 1.54, 20.903], [8.437, 0.551, 24.771], [1.436, 9.616, 23.242], [3.186, 1.7, 24.349], [10.286, 8.079, 20.692], [9.841, 1.46, 18.985], [8.435, 8.247, 24.716], [3.175, 8.075, 20.61], [4.935, 8.244, 24.714], [8.438, 2.993, 24.718], [4.935, 4.362, 23.246], [6.687, 5.481, 22.955], [8.436, 4.368, 23.248], [1.398, 1.577, 20.561], [7.714, 10.207, 14.443], [8.55, 6.859, 20.689], [1.438, 8.245, 24.715], [4.937, 9.616, 23.242], [5.022, 4.08, 20.962], [9.835, 8.514, 17.285], [1.438, 5.804, 24.772], [9.752, 1.949, 15.072], [6.681, 2.954, 22.767], [10.277, 6.935, 18.74], [3.281, 6.613, 18.955], [6.654, 9.21, 19.263], [9.416, 6.712, 12.414], [6.579, 5.378, 16.087], [1.468, 5.409, 19.185], [1.81, 3.273, 15.13], [5.572, 9.917, 15.494], [0.93, 1.963, 13.379], [7.346, 2.776, 15.936], [8.831, 8.552, 13.428], [3.244, 0.427, 15.824], [7.629, 7.357, 14.675], [3.413, 1.686, 13.19], [6.617, 6.184, 19.199], [3.401, 2.44, 16.909], [10.456, 7.921, 15.354], [10.149, 4.17, 19.151], [1.085, 9.748, 17.018], [7.891, 1.714, 14.166], [3.587, 0.12, 11.96], [9.648, 2.588, 17.031], [8.295, 4.098, 20.937], [0.302, 4.814, 13.718]]}, "structure_after_r2SCAN": {"cell_angstrom": [10.5, 10.5, 30.0], "elements": "O O Si O Si Si Si O O O O Si O O O O O O O Si O Si O Si O Si Si O O Si O Si O O O O O Si O O Si O Si Si O O Si O O O O Si Si O O O Si O Si O O O O O O O O Si O Si Si O Hf O O Hf O Hf O O Hf O Hf O O O O O Hf Hf O O Hf O O O O Hf O O Hf O O O O O O O Hf Hf O O O O Hf O Hf O Hf Hf O O Hf Hf Hf O O Hf O O Hf O Hf O O O O Hf O Hf O O O O O O O O Ce O Ce Ce O Ce O O O O Ce O O O Sc Sc Ce O O", "tags": "01110001101101101001010101101101101111000100010111111011000110001001110122111111122221211221121121211211112212212122222112221121222221112211212111111111111111111111111", "positions_angstrom": [[1.367, 3.552, 9.254], [0.925, 5.558, 10.972], [7.069, 4.588, 9.7], [4.822, 6.629, 12.397], [2.68, 0.043, 7.459], [1.785, 3.06, 7.758], [7.221, 2.867, 6.143], [5.132, 0.32, 10.687], [7.575, 0.827, 11.268], [1.906, 1.447, 7.691], [5.824, 8.022, 16.264], [5.015, 8.197, 12.094], [5.672, 4.278, 8.846], [4.526, 3.172, 15.119], [2.522, 8.555, 15.049], [3.459, 10.0, 8.805], [1.358, 1.909, 17.342], [0.466, 3.497, 6.832], [2.461, 7.602, 8.784], [4.664, 2.62, 13.601], [6.526, 1.433, 5.741], [1.419, 7.475, 14.62], [8.234, 2.994, 7.495], [6.602, 10.21, 10.643], [9.153, 5.465, 6.765], [6.695, 3.976, 16.641], [0.945, 4.74, 15.024], [6.089, 9.77, 6.975], [9.888, 1.244, 10.103], [8.659, 1.996, 10.897], [8.081, 5.749, 9.083], [0.237, 10.42, 10.659], [1.756, 3.259, 11.78], [5.876, 3.805, 6.356], [10.44, 4.663, 16.282], [4.571, 9.278, 13.204], [6.302, 5.225, 10.976], [1.943, 4.329, 10.614], [10.291, 7.312, 8.078], [7.688, 7.738, 7.553], [4.943, 3.433, 7.666], [7.909, 4.074, 17.756], [8.811, 6.591, 7.886], [9.366, 3.856, 6.612], [3.839, 0.305, 6.311], [3.824, 8.486, 10.948], [5.399, 0.698, 6.708], [3.495, 4.942, 10.664], [8.275, 7.052, 16.982], [5.381, 3.871, 17.625], [1.64, 0.422, 11.307], [0.304, 6.097, 12.369], [7.0, 6.96, 15.915], [5.242, 8.067, 8.765], [7.929, 3.268, 10.166], [1.852, 6.068, 15.319], [3.756, 8.474, 9.337], [8.5, 3.417, 5.223], [6.584, 8.789, 8.143], [4.824, 3.94, 12.676], [5.925, 1.621, 13.6], [1.533, 9.385, 7.162], [3.312, 3.668, 7.456], [7.314, 9.8, 9.192], [9.162, 2.411, 12.384], [0.505, 9.265, 9.555], [5.182, 1.82, 7.898], [1.963, 10.047, 15.441], [6.504, 8.748, 11.53], [4.822, 5.16, 11.642], [1.046, 8.33, 8.341], [9.835, 9.817, 11.86], [8.429, 9.682, 22.978], [4.931, 0.617, 24.505], [8.541, 10.018, 17.156], [1.504, 0.315, 18.752], [4.892, 9.386, 20.843], [4.806, 5.401, 19.115], [8.477, 9.392, 20.853], [3.127, 4.023, 18.774], [10.094, 2.807, 20.401], [10.176, 5.55, 22.696], [1.424, 4.43, 22.982], [3.179, 0.294, 22.694], [3.177, 5.541, 22.687], [1.115, 0.078, 14.181], [10.179, 0.299, 22.686], [8.436, 1.596, 20.817], [5.02, 0.162, 19.153], [6.679, 7.017, 24.078], [1.427, 0.616, 24.506], [1.454, 9.436, 20.846], [6.647, 7.868, 20.416], [1.424, 3.058, 24.456], [6.764, 1.399, 18.925], [5.309, 0.44, 17.066], [4.924, 3.059, 24.46], [8.572, 5.724, 18.765], [3.176, 3.015, 22.5], [3.158, 9.502, 18.859], [6.76, 2.699, 20.47], [8.426, 5.869, 24.512], [3.382, 1.433, 18.756], [1.458, 4.128, 20.838], [1.43, 6.908, 20.538], [10.268, 9.5, 18.935], [10.177, 8.272, 22.499], [6.678, 8.271, 22.495], [8.315, 0.101, 19.181], [10.178, 7.02, 24.084], [4.928, 5.868, 24.501], [1.32, 7.234, 13.015], [10.179, 3.023, 22.498], [4.857, 6.87, 20.62], [3.179, 7.014, 24.075], [3.178, 8.267, 22.491], [10.179, 1.766, 24.08], [6.68, 0.298, 22.688], [6.679, 1.764, 24.084], [3.155, 2.727, 20.394], [4.937, 1.616, 20.668], [8.429, 0.616, 24.506], [1.428, 9.681, 22.977], [3.178, 1.764, 24.084], [10.276, 8.132, 20.436], [9.783, 1.548, 18.74], [8.427, 8.311, 24.452], [3.171, 8.118, 20.345], [4.927, 8.309, 24.449], [8.43, 3.058, 24.454], [4.927, 4.426, 22.981], [6.679, 5.546, 22.69], [8.428, 4.433, 22.984], [1.368, 1.652, 20.32], [7.696, 10.256, 14.279], [8.548, 6.923, 20.42], [1.43, 8.31, 24.45], [4.929, 9.68, 22.978], [4.994, 4.154, 20.706], [9.809, 8.584, 17.05], [1.43, 5.868, 24.508], [9.761, 1.953, 14.879], [6.673, 3.019, 22.503], [10.272, 7.006, 18.477], [3.271, 6.671, 18.701], [6.645, 9.27, 19.016], [9.381, 6.79, 12.177], [6.544, 5.403, 15.869], [1.454, 5.468, 18.902], [1.788, 3.367, 14.959], [5.628, 9.962, 15.339], [0.925, 2.02, 13.247], [7.354, 2.808, 15.714], [8.774, 8.583, 13.229], [3.248, 0.475, 15.684], [7.493, 7.413, 14.436], [3.411, 1.698, 13.105], [6.609, 6.246, 18.936], [3.406, 2.479, 16.733], [10.424, 7.977, 15.123], [10.143, 4.246, 18.921], [1.066, 9.81, 16.807], [7.902, 1.749, 13.966], [3.568, 0.16, 11.867], [9.681, 2.659, 16.821], [8.279, 4.17, 20.679], [0.242, 4.924, 13.545]]}, "run_times": ["melt and quench of 2 cells with the learned potential PET-MAD, 64 runs (167 atoms): 2,553 to 7,236 s each on 4 vCPUs (AMD EPYC, Intel Xeon).", "r²SCAN relaxation, 128 runs (167 atoms): 514 to 8,829 s each on 16 vCPUs (AMD EPYC, Intel Xeon).", "HSE06 single point, 4 runs (167 atoms): 463 to 1,348 s each on 16 vCPUs (AMD EPYC, Intel Xeon)."]}